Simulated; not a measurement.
{"formula": "V5P3N", "space_group": "P6_3/mcm", "property": "magnetocrystalline anisotropy and orbital moments", "method": {"name": "r²SCAN with spin–orbit coupling, in the projected form, by second variation, summed by tetrahedra, without the spins' canting", "program": "dft", "known_error": "On 20 ferromagnetic metals in our tests, given their measured structures and orders, it had the measured easy direction for 16 and the anisotropy constant within a factor of two for 10, but another order can reverse its sign. r²SCAN has no unique form for spins that can tilt. On 60 random magnets with small cells, in the DFT code but with smearing, older PAW data and coarser k-meshes, the spin–orbit part in its multicollinear form, which we trust less, differed from the projected form's by a median of 21%, and had the other sign for 6."}, "notes": ["The anisotropy is for 0 K, and includes the dipolar energy. We haven't tested the orbital moments against measurements."], "caution": "The crystal's structure or ground state is in some doubt; see the notes after the results.", "values": {"anisotropy_constant_MJ_per_m3": -0.12, "anisotropy_energy_meV_per_magnetic_atom": -0.025, "easy_plane_at_right_angles_to": "c", "direction_is_clear_of_the_k_point_error": true, "orbital_moments_μB": {"spins along c": {"V2": -0.002}, "spins along a": {"V2": -0.006}}}, "structure": {"cell": {"a": 6.836, "c": 5.068}, "sites": [["V", "4d", "1/3", "2/3", 0], ["V", "6g", 0.2306, 0, 0.25], ["P", "6g", 0.5951, 0, 0.25], ["N", "2b", 0, 0, 0]], "relaxed_in": "r²SCAN", "starting_structure": "a calculated one from the Materials Project"}, "ground_state": {"method": "r²SCAN", "program": "dft", "energy_above_hull_meV_per_atom": 95, "magnetic_order": "antiferromagnetic"}, "notes_on_the_results": {"notes": ["In the calculated order, spins are parallel out to 2.73 Å, and opposed in all of the V2–V2 pairs at 2.98 Å and in all at 4.05 Å. That leaves out the V atoms with smaller moments. An element's sites are numbered as they come in the structure. The real crystal's pattern can be another.", "Spin–orbit coupling is added to the collinear state by second variation. In r²SCAN the spin moments within atomic spheres are V1 ±0.15, V2 ±0.49 μB.", "The spins lie in the plane at right angles to c. Along c they cost 0.0250 meV per magnetic atom more, so K = −0.117 MJ/m³, to within about 0.022 from the k-points and how they are summed.", "In meV per magnetic atom, the energy along a less that along c is made of −0.0133 from spin–orbit coupling in second variation with smearing, −0.0076 from removing the smearing and −0.0041 from the dipolar fields between the atoms (without a sample's shape). Half the change in each element's spin–orbit energy is V −0.0132, P −0.0002, N +0.0000. That splits what two elements cause together equally between them, and would add up to the first part if second order were exact. The shares leave out what removing the smearing adds, so they are at best a rough guide to which element causes the anisotropy.", "Orbital moments are means over a site's atoms, projected on orthogonalised (Löwdin) atomic orbitals, in second variation, and positive where parallel to the atom's spin.", "The dipolar part is summed over the spin density of the run without spin–orbit coupling. It leaves out each atom's field on itself, taking an atom to be all the points that lie nearest to it. With touching spheres as the atoms, it would be −0.0039 meV per magnetic atom, in place of −0.0041.", "In its projected form, r²SCAN sees the spin density only along the direction that is being tested, so a tilt of the spins away from that direction has no exchange field. Symmetry lets the spins cant when they lie along some of these directions. The projected form leaves out the energy of that canting, which can exceed the whole anisotropy, and reverse its sign.", "The finest k-mesh has 2,304 points. The directions' energies are summed on it by tetrahedra, which have no smearing but converge more slowly with the k-mesh. The density, the spin and orbital moments and the elements' shares have a Gaussian smearing of 0.1 eV. The PAW data and the cutoff, of 561 eV, are the defaults of the DFT code.", "The remaining notes are on the crystal's structure and ground state.", "DFT often gives a metal weak moments that the real one lacks, so this one's may not be real."]}, "run_times": {"this_property": ["r²SCAN single point (18 atoms, 288 k-points, spin-polarised): 2.1 min on 8 vCPUs (Intel Xeon).", "NumPy and SciPy, dipolar sum over the spin density: 15 s on 8 vCPUs (Intel Xeon).", "r²SCAN single point with force-theorem magnetic anisotropy, continued from the converged state (18 atoms, 288 k-points, 2,304-point k-mesh for the non-self-consistent bands, spin-polarised): 12 min on 8 vCPUs (Intel Xeon).", "Together these used 2.0 vCPU-hours."]}}